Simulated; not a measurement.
{"formula": "NaInSnS4", "space_group": "I-4", "property": "point defect", "of": {"defect": "Ni on Sn's site"}, "method": {"name": "r²SCAN+rVV10 supercell at one k-point, searched from several starting structures in PBEsol, corrected for its size, and set against HSE06's band edges", "program": "VASP 6.6.1, with our DFT code for the band edges and the permittivity, and pydefect 0.10.1 for the correction", "known_error": "Twenty-nine levels of Ti to Cu, nearly all in tetrahedral semiconductors, were 0.2 eV from measured ones on average, but both in gaps of over 3.5 eV were 0.8 too high; formation energies were 0.5 eV off for Schottky and Frenkel pairs, nearly all in halides, and a like calculation of neutral oxygen vacancies was 0.8 eV off."}, "notes": ["Charges from +2 to −4 were calculated, in a supercell of 56 atoms whose images lie 12.8 Å apart. There, at one mean-value k-point, away from Γ, VASP relaxed 40 defect structures with PBEsol, and then, with r²SCAN+rVV10, the best at each charge that the defect held. A relaxation stops, often at its first step in the second functional, once it is predicted to gain under 4 meV more in the first or 8 meV in the second, and that gain is counted. One that runs out of steps may have up to 50 meV left. The size correction (after Kumagai and Oba) uses a static permittivity of 7.5 to 9.8 by axis.", "Only the nearest neighbours are listed, so longer bonds may be left out.", "The remaining notes are on the crystal's structure and ground state.", "The gap in r²SCAN+rVV10 is typically 20 to 30% too narrow, by our tests."], "caution": "Some of these results are doubtful; see the notes after them.", "structure": {"cell": {"a": 6.399, "c": 8.996}, "sites": [["Na", "2a", 0, 0, 0], ["In", "2c", 0, 0.5, 0.25], ["Sn", "2b", 0, 0, 0.5], ["S", "8g", 0.2242, 0.2227, 0.3563]], "relaxed_in": "r²SCAN+rVV10", "starting_structure": "a calculated one from the Alexandria database"}, "values": {"stable_charges": null, "transition_levels": null, "formation_energy_with_fermi_level_at_valence_band_top_eV": null, "formation_energy_with_fermi_level_in_mid_gap_eV": null}, "ground_state": {"method": "r²SCAN+rVV10", "program": "our DFT code", "energy_above_hull_meV_per_atom": 81, "magnetic_order": "none"}, "notes_on_the_results": {"notes": ["The band edges are HSE06's, by our DFT code, 3.2 eV apart. Aligned by the mean electrostatic potential, HSE06's valence-band top lies 0.39 eV below r²SCAN+rVV10's, and its conduction-band bottom 0.19 eV above r²SCAN+rVV10's, whose gap is 2.60 eV with the supercell's settings. These values leave out spin–orbit coupling, which hardly changes the ground state's gap. Unless it is said below, a deep level stays put while those edges move, so its depth changes by that edge's shift.", "The defect's levels aren't settled, since at a charge of +2 and −4 the whole cell rearranged. Started from the same rearrangement, the perfect supercell gains nothing that matters in PBEsol, so the rearrangement is the defect's own, and reaches too far for this cell.", "The study goes on without counting those runs of the defect, so none of the numbers below is settled. As the Fermi level rises through the gap, the defect's charge goes from +1 to 0, then −1, then −2. (+1/0) lies 0.60 eV above the valence-band top and 2.58 eV below the conduction-band bottom. (0/−1) lies 1.29 eV above the valence-band top and 1.88 eV below the conduction-band bottom. (−1/−2) lies 2.36 eV above the valence-band top and 0.81 eV below the conduction-band bottom.", "At a charge of −2, with two unpaired electrons and 81% of the atoms' spin on one Ni, it has 4 S at 2.27 Å, where Sn had 4 S at 2.40 Å, and 2 Na atoms have moved 0.9 to 1.0 Å towards the defect's site. At a charge of −1, with three unpaired electrons and 64% of the atoms' spin on one Ni, it has 4 S at 2.20 Å, where Sn had 4 S at 2.40 Å, and 2 Na atoms have moved 0.7 to 0.8 Å towards the defect's site. At a charge of 0, with two unpaired electrons and 63% of the atoms' spin on one Ni, it has 4 S at 2.14 Å, where Sn had 4 S at 2.40 Å. At a charge of +1, with three unpaired electrons and 91% of the atoms' spin on one Ni and four S, it has 4 S at 2.13 Å, where Sn had 4 S at 2.40 Å, and 4 S atoms have moved 0.9 to 1.1 Å off their sites.", "Formation energy, not settled: 2.01 eV with the Fermi level in mid-gap (1.70 eV at the valence-band top and −0.39 eV at the conduction-band bottom), under the conditions of growth that favour the defect most, with chemical potentials, counted from the elements at 0 K, of −1.38 eV for Ni and −1.56 eV for Sn, in equilibrium with solid SnS₂ from the Materials Project and solid NiS₂ from the Materials Project. Where the energy is below zero, the defect would form until it had moved the Fermi level. These energies put the crystal 79 meV per atom above its competing phases of other formulas, so it is taken as level with them, which narrows the chemical potentials' range or fixes them.", "At a charge of 0 the defect can capture an electron from the conduction-band bottom, which frees 1.88 eV. Its luminescence isn't settled, since its levels aren't, so these numbers are only for information. The atoms then move, by 13.9 amu^½ Å in mass-weighted distance, and give 0.84 eV to phonons, so the emission peaks at 1.04 eV. Of that relaxation, 0.25 eV is the correction for the cell's size, mostly for the ions' polarisation beyond it. The motion and its forces are only those within the cell. By the forces that set off that motion, the phonons' mean energy is 28 meV, and so the Huang–Rhys factor is 30. That makes the band 0.36 eV wide at half its height in the cold, and 0.51 eV at 300 K. The two states' parabolas cross 0.32 eV up, which is the classical barrier to capture without light. Any error in HSE06's gap passes into these energies.", "At a charge of +2, 0, −3 and −4 at least one starting structure didn't settle, or rearranged the whole cell, and is left out. Where Ni has a partly filled d or f shell, its levels are less sure, since r²SCAN misplaces such a shell.", "These further numbers aren't settled. States at a charge of +2 and −4 aren't counted, since the whole cell rearranged. If they are counted, then by r²SCAN+rVV10's own states, at +2, +1, 0, −1, −2, −3 and −4, (+2/0) lies 0.96 eV above the valence-band top, and the uncounted state at a charge of −4 misses being stable by 1.38 eV.", "The remaining notes are on the crystal's structure and ground state.", "The crystal lies 81 meV per atom above another structure of this formula, one from our own calculations in space group P2/m."]}, "run_times": {"this_property": ["Our DFT code, r²SCAN single point, 2 runs (7 atoms): 8 s (4×4×4 k-mesh) and 12 s (192 k-points) on 4 vCPUs (Intel Xeon).", "Our DFT code, r²SCAN single point with band energies, 3 runs (7 atoms): from 6 s (4×4×4 k-mesh, bands at 3 k-points) to 17 s (4×4×4 k-mesh, bands at 75 k-points) on 4 vCPUs (Intel Xeon), summing to 31 s.", "Our DFT code, HSE06 single point with band energies (7 atoms, 4×4×4 k-mesh, bands at 2 k-points): 33 s on 16 vCPUs (Intel Xeon).", "Our DFT code, r²SCAN DFPT Γ-point phonons, permittivity and Born charges with their ground state (7 atoms, 75 k-points, further k-points of its own for the field's response): 21 s on 16 vCPUs (Intel Xeon).", "pydefect, finite-size charge corrections, 47 runs: 1 to 4 s each on 4 vCPUs, summing to 1.9 min.", "Its runs, timed or not, include those on the perfect crystal, and any on an element, but not those behind its hull of competing phases."]}}